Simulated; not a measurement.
{"formula": "SrLaCoRuO6", "space_group": "Pc", "property": "magnetic ordering temperature, exchange couplings and magnons", "method": {"name": "r²SCAN+U (U = 2.3 eV on Co) fit to collinear orders' energies, with a classical Monte Carlo", "program": "The DFT code and UppASD 6.0.2", "known_error": "On oxides and fluorides with a U it was mostly too low, and came within a quarter of the measured ordering temperature for 7 of 9 in our first test but only 1 of 11 in a second, where it gave 0.1 to 2 times the measured one, and it was far too high for a ferromagnetic iodide."}, "notes": ["These values belong to the calculated collinear order, which may well not be the real one, and another order would have others.", "The couplings are from the energies of collinear orders, with the relaxed crystal held. 46 runs were made, in cells of up to 40 atoms. The k-meshes have 16 to 36 points.", "The model leaves out anisotropy, which can hold a collinear order against a small gain.", "The Curie–Weiss temperature is much rougher than an ordering temperature, and can have the wrong sign where couplings compete.", "A coupling's neighbours are the number of such pairs that an atom of its first site has, on average.", "With the same couplings, quantum spins S would have mean-field and Curie–Weiss temperatures (S + 1)/S times as large as these classical ones.", "With a U the couplings and magnons may still be too strong. Classical spins order too low, which can hide that in the temperature.", "The remaining notes are on the crystal's structure and ground state.", "r²SCAN+U can choose the wrong magnetic order, or give one to a crystal that really has none."], "caution": "Some of these results are doubtful; see the notes after them.", "values": {"neel_temperature_K": null, "mean_field_temperature_K": null, "curie_weiss_temperature_K": -19, "model_keeps_the_order": false, "magnon_bandwidth_meV": null, "mean_spins_with_what_they_induce_μB": {"Co": 3.0, "Ru": 3.0}, "chief_couplings": [{"pair": "Co–Ru", "distance_Å": 3.93, "neighbours": 1, "spins": "opposed", "J_meV": -7.7}, {"pair": "Co–Ru", "distance_Å": 3.94, "neighbours": 1, "spins": "parallel", "J_meV": 7.1}, {"pair": "Co–Ru", "distance_Å": 3.94, "neighbours": 1, "spins": "parallel", "J_meV": 4.6}, {"pair": "Co–Ru", "distance_Å": 3.94, "neighbours": 1, "spins": "opposed", "J_meV": -4.5}, {"pair": "Co–Ru", "distance_Å": 3.98, "neighbours": 1, "spins": "parallel", "J_meV": 9.8}, {"pair": "Co–Ru", "distance_Å": 3.98, "neighbours": 1, "spins": "opposed", "J_meV": 4.1}, {"pair": "Co–Ru", "distance_Å": 6.86, "neighbours": 1, "spins": "opposed", "J_meV": -0.28}, {"pair": "Co–Co", "distance_Å": 5.58, "neighbours": 2, "spins": "opposed", "J_meV": -0.6}, {"pair": "Co–Co", "distance_Å": 5.58, "neighbours": 4, "spins": "half opposed", "J_meV": -0.4}, {"pair": "Co–Co", "distance_Å": 5.58, "neighbours": 2, "spins": "opposed", "J_meV": -0.26}, {"pair": "Co–Co", "distance_Å": 5.58, "neighbours": 2, "spins": "parallel", "J_meV": -0.23}, {"pair": "Co–Co", "distance_Å": 7.87, "neighbours": 2, "spins": "opposed", "J_meV": -1.9}, {"pair": "Co–Co", "distance_Å": 7.92, "neighbours": 2, "spins": "parallel", "J_meV": -5.5}, {"pair": "Ru–Ru", "distance_Å": 5.58, "neighbours": 2, "spins": "opposed", "J_meV": -1.7}, {"pair": "Ru–Ru", "distance_Å": 5.58, "neighbours": 2, "spins": "opposed", "J_meV": -1.6}, {"pair": "Ru–Ru", "distance_Å": 5.58, "neighbours": 2, "spins": "parallel", "J_meV": -1.4}, {"pair": "Ru–Ru", "distance_Å": 5.58, "neighbours": 2, "spins": "parallel", "J_meV": -1.0}, {"pair": "Ru–Ru", "distance_Å": 5.58, "neighbours": 2, "spins": "opposed", "J_meV": -0.7}, {"pair": "Ru–Ru", "distance_Å": 5.62, "neighbours": 2, "spins": "opposed", "J_meV": -2.3}, {"pair": "Ru–Ru", "distance_Å": 7.87, "neighbours": 2, "spins": "opposed", "J_meV": 0.36}, {"pair": "Ru–Ru", "distance_Å": 7.92, "neighbours": 2, "spins": "parallel", "J_meV": -0.44}]}, "structure": {"cell": {"a": 5.584, "b": 5.616, "c": 9.657, "beta": 125.42}, "sites": [["Sr", "2a", 0, 0.2181, 0], ["La", "2a", 0.4858, 0.2894, 0.4994], ["Co", "2a", 0.2447, 0.2471, 0.7489], ["Ru", "2a", 0.746, 0.2483, 0.2501], ["O", "2a", 0.0642, 0.0451, 0.2898], ["O", "2a", 0.4392, 0.464, 0.2153], ["O", "2a", 0.5031, 0.0309, 0.7107], ["O", "2a", 0.5632, 0.2652, 0.0071], ["O", "2a", 0.9073, 0.2392, 0.4927], ["O", "2a", 0.9931, 0.4787, 0.7859]], "relaxed_in": "r²SCAN+U (U = 2.3 eV on Co)", "starting_structure": "a calculated one from the Alexandria database"}, "ground_state": {"method": "r²SCAN+U", "program": "dft", "energy_above_hull_meV_per_atom": 0, "magnetic_order": "antiferromagnetic"}, "notes_on_the_results": {"notes": ["They are fitted to E = −Σ J e·e over pairs of unit vectors, so a positive J favours parallel spins. There are 26 couplings, out to 7.9 Å, which take in those of longer bonds. Of the couplings, 4 are too small to tell from none, and taken as none. The fit has no separate term for 6 bonds within that reach, the shortest at 6.83 Å, so their couplings are either missing or taken in by others. The fit misses the energies by 0.17 meV per spin, where those energies span 30 meV per spin.", "All of one atom's couplings add up to: Co +24.2, Ru +36.2 meV. In such a sum each counts as positive where it favours this order. In the model, parallel spins lie 18 meV per spin above this order, with the structure held.", "Cooled in UppASD, the model ends in a spiral or canted state, 1.1 meV per spin below this order. That gain is 6.7% of the cooled state's energy. In that state the Co–Ru pairs at 3.94 Å that are parallel in this order have a mean cosine of +0.66, and the Co–Co pairs at 7.92 Å that are parallel in this order have a mean cosine of −0.45.", "In a classical Monte Carlo (UppASD) the cooled state orders at 56 K, against 126 K in mean field. Since that state isn't the collinear order that was calculated, neither of its temperatures is given as a value.", "The remaining notes are on the crystal's structure and ground state.", "The crystal has moments on Ru, which has no U, and in our tests on such compounds the gap in r²SCAN+U was typically a third of HSE06's.", "The ground state leaves out spin–orbit coupling, which is strong on Ru, and can change or remove the moments, and with them the order and any gap."]}, "run_times": {"this_property": ["r²SCAN+U single point, 44 runs (spin-polarised): from 15 s to 48 s (both of those: 40 atoms, 16 k-points) on 16 vCPUs (AMD EPYC), summing to 22 min.", "r²SCAN+U single point, 2 runs (20 atoms, 36 k-points, spin-polarised): 50 to 52 s each on 4 vCPUs (AMD EPYC).", "UppASD, classical Heisenberg Monte Carlo temperature scan with the model's ground state (8 spins and 88 couplings per cell, supercells of some thousands of spins): 2.1 min on 16 vCPUs (AMD EPYC).", "Together these used 6.5 vCPU-hours."]}}